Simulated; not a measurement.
{"conductor": "Ta (bcc)", "boundary": "Σ73 (11 -3 4)[11-2] symmetric tilt boundary", "disorientation_deg": 48.9, "series": ["The resistance of grain boundaries in Ta (bcc): symmetric tilt about [11-2]", "The resistance of the Σ73 (11 -3 4)[11-2] symmetric tilt boundary in cubic conductors"], "method": "Landauer transmission at zero bias between two semi-infinite perfect crystals, from plane-wave PAW DFT in our DFT code, in r²SCAN, PBEsol, LAK (the meta-GGA of Lebeda, Aschebrock and Kümmel) and PBEsol+SOC (with spin–orbit coupling), all on one structure. The junction's potential comes from a slab of 400 atoms, with about 15 Å or more of each crystal, k-points that span 38 Å or more, a Gaussian smearing of 0.1 eV and no search for lower electronic states. Each crystal's potential comes from a bulk run of its own. The plane waves fade out smoothly around 330 eV in r²SCAN, 300 eV in PBEsol, 570 eV in LAK and 300 eV in PBEsol+SOC. The conductance per area, G, is averaged over the electrons' energies at 300 K, with the atoms at rest, and is summed over 107 inequivalent k-points in r²SCAN, which the program refined. With G₁ and G₂ the perfect crystals' ballistic conductances, the specific resistance is 1/G − (1/G₁ + 1/G₂)/2, a formula that takes the arriving electrons' directions to be randomised. 1 fΩ m² is 10⁻¹⁵ Ω m². In r²SCAN, PBEsol, LAK and PBEsol+SOC we left out the program's second self-consistent run, at 300 K and on refined k-points.", "structure_found_by": "The clean boundary is flat, ordered and at 0 K. 9,095 trials on interatomic potentials, ranked by the learned potential PET-MAD, proposed its forms. r²SCAN relaxed the best in a periodic bicrystal, whose boundaries are about 13 Å apart, and this is the lowest that ended soundly, or the simplest that ties with it. It was then set between two perfect crystals at r²SCAN's lattice, which were held at the offset of that bicrystal's grains, and r²SCAN relaxed the 25 Å between them again, in a slab with about 7 Å or more of each.", "tests": "On 15 ordered grain boundaries in 11 conductors, 25 Å of each crystal in the slab changed the resistance by at most 0.5%. Relaxing a region about 10 Å thicker around each of those boundaries changed its resistance by at most 2%. As a second code, SIESTA with TBtrans repeated 200 of our smaller ordered boundaries in PBEsol, on the same structures and by the same formula. Of those, 95 had a guest, and 183 were drawn at random. It gave no result on 2 more. Our DFT code's whole resistance differed from SIESTA's by a median 1.3%, and by at most 20%.", "lab_check": "This method missed its lab check. As a share of what measured polycrystals show for each boundary crossed, which is itself uncertain by up to twofold, the median resistance of clean coincidence boundaries was about 90% in Al, 20% in Cu and 20% in Ni. Against less certain measurements it was about 50% in Au and 80% in Mo. Aluminium's coherent twin resisted 9 times as much as in its one measurement, in each of two programs. Earlier studies by this method missed too, as real boundaries in bulk metals resisted more than the calculated ones.", "doubts": ["Some of these results are doubtful; see the notes after them."], "results": {"r²SCAN": {"specific_resistance_fOhm_m2": 0.955, "conductance_per_fOhm_m2": 0.6545, "perfect_crystal's_ballistic_conductance_per_fOhm_m2": 1.75, "percent_of_channels_reflected": 62.5, "program's_estimate_of_the_k_sum's_error_in_the_conductance_percent": 0.7}, "PBEsol": {"specific_resistance_fOhm_m2": 0.887, "conductance_per_fOhm_m2": 0.692, "perfect_crystal's_ballistic_conductance_per_fOhm_m2": 1.79, "percent_of_channels_reflected": 61.4, "program's_estimate_of_the_k_sum's_error_in_the_conductance_percent": 0.7}, "LAK": {"specific_resistance_fOhm_m2": 1.06, "conductance_per_fOhm_m2": 0.6021, "perfect_crystal's_ballistic_conductance_per_fOhm_m2": 1.66, "percent_of_channels_reflected": 63.8, "program's_estimate_of_the_k_sum's_error_in_the_conductance_percent": 0.7}, "PBEsol+SOC": {"specific_resistance_fOhm_m2": 0.9, "conductance_per_fOhm_m2": 0.6843, "perfect_crystal's_ballistic_conductance_per_fOhm_m2": 1.78, "percent_of_channels_reflected": 61.6, "program's_estimate_of_the_k_sum's_error_in_the_conductance_percent": 0.8}}, "range_across_methods_as_percent_of_their_mean": 18.1, "resistivity_that_one_such_boundary_across_a_line_every_10_nm_would_add_uOhm_cm": {"r²SCAN": 9.55, "PBEsol": 8.87, "LAK": 10.6, "PBEsol+SOC": 9.0}, "copper_calculated_likewise": {"boundary": "Σ5 (210)[001] symmetric tilt boundary", "specific_resistance_fOhm_m2": {"r²SCAN": 0.142, "PBEsol": 0.14, "LAK": 0.146}, "this_boundary's_over_that": {"r²SCAN": 6.7, "PBEsol": 6.3, "LAK": 7.3}}, "the_boundary": {"about": "In r²SCAN, for the clean boundary in the periodic bicrystal. A bond joins atoms within 3.99 Å. An atom is disturbed if its neighbours lie, as a root mean square, over a tenth of the shortest bond from their places in either grain. The grains are distorted even in their middles, so the bicrystal's two boundaries interact. ", "lattice_constants_A": [3.305, 3.305, 3.305], "energy_J_m2": 1.358, "excess_volume_A3_per_A2": 0.18, "repeat's_area_A2": 132.0, "the_boundary's_plane_is": "no mirror or glide plane", "disturbed_atoms_per_nm2": 34.9, "net_bonds_missing_per_nm2": 7.6, "shortest_distances_A": {"bicrystal": {"Ta–Ta": 2.55}, "bulk": {"Ta–Ta": 2.86}}}, "its_electrons": {"method": "r²SCAN", "percent_reflected_at_0.15_eV_below_the_Fermi_level_at_it_and_0.15_eV_above": [63, 62, 62], "least_and_most_Bader_charge_e": {"between_the_crystals": {"Ta": [-0.35, 0.36]}, "in_the_lower_crystal": {"Ta": 0.0}}}, "structure": {"repeat_in_the_plane_A": [[13.4919, -8.1511, 0.0], [2.6984, 8.1511, 0.0]], "lower_crystal": {"fills_the_heights_below_A": 0.465, "vectors_A": [[8.0951, 0.0, 0.0], [2.6984, 8.1511, 0.0], [-4.0476, -3.6848, 0.2735]], "atoms_A": [["Ta", 9.42, 4.067, 6.346]]}, "atoms_between_A": [["Ta", 2.681, -0.064, 0.602], ["Ta", 10.772, -0.061, 0.597], ["Ta", 14.825, -3.747, 0.872], ["Ta", 6.725, -3.751, 0.877], ["Ta", 13.47, 0.722, 1.143], ["Ta", 5.373, 0.724, 1.151], ["Ta", 9.415, -2.963, 1.424], ["Ta", 4.024, 5.187, 1.434], ["Ta", 8.065, 1.504, 1.697], ["Ta", 13.471, -6.657, 1.688], ["Ta", 4.022, -2.187, 1.979], ["Ta", 12.113, -2.181, 1.956], ["Ta", 2.674, 2.281, 2.239], ["Ta", 10.769, 2.281, 2.239], ["Ta", 14.82, -1.399, 2.522], ["Ta", 6.719, -1.399, 2.514], ["Ta", 10.772, -5.082, 2.797], ["Ta", 5.372, 3.071, 2.81], ["Ta", 9.42, -0.618, 3.072], ["Ta", 1.334, -0.621, 3.084], ["Ta", 8.067, 3.848, 3.348], ["Ta", 13.475, -4.3, 3.31], ["Ta", 4.021, 0.168, 3.615], ["Ta", 12.127, 0.164, 3.592], ["Ta", 2.686, 4.632, 3.888], ["Ta", 8.067, -3.516, 3.873], ["Ta", 12.133, -7.206, 4.156], ["Ta", 6.716, 0.953, 4.177], ["Ta", 10.777, -2.73, 4.428], ["Ta", 5.369, 5.406, 4.463], ["Ta", 9.414, 1.724, 4.695], ["Ta", 1.337, 1.721, 4.701], ["Ta", 5.36, -1.952, 4.967], ["Ta", 13.482, -1.941, 4.965], ["Ta", 4.03, 2.523, 5.28], ["Ta", 9.421, -5.645, 5.233], ["Ta", 2.688, 6.974, 5.547], ["Ta", 8.067, -1.174, 5.534], ["Ta", 12.159, -4.854, 5.77], ["Ta", 6.708, 3.284, 5.833], ["Ta", 10.772, -0.389, 6.048], ["Ta", 2.67, -0.401, 6.072], ["Ta", 9.41, 4.065, 6.324], ["Ta", 14.851, -4.062, 6.286], ["Ta", 13.487, 0.385, 6.608], ["Ta", 5.365, 0.405, 6.627], ["Ta", 9.434, -3.287, 6.885], ["Ta", 4.002, 4.84, 7.008], ["Ta", 13.497, -7.021, 7.192], ["Ta", 8.072, 1.153, 7.186], ["Ta", 12.152, -2.467, 7.423], ["Ta", 6.706, 5.616, 7.441], ["Ta", 10.787, 1.942, 7.685], ["Ta", 2.725, 2.014, 7.718], ["Ta", 6.742, -1.706, 7.958], ["Ta", 14.898, -1.7, 8.018], ["Ta", 10.85, -5.399, 8.151], ["Ta", 5.384, 2.725, 8.359], ["Ta", 9.43, -0.99, 8.575], ["Ta", 4.059, 7.179, 8.572], ["Ta", 13.56, -4.586, 8.585], ["Ta", 8.078, 3.5, 8.77], ["Ta", 12.134, -0.172, 9.002], ["Ta", 4.011, -0.127, 9.014], ["Ta", 8.116, -3.791, 9.266], ["Ta", 6.723, 0.613, 9.751], ["Ta", 14.786, 0.75, 9.857], ["Ta", 10.851, -3.248, 9.988], ["Ta", 5.357, 5.071, 9.99], ["Ta", 2.539, 4.205, 9.992], ["Ta", 1.43, 1.385, 10.091], ["Ta", 9.416, 1.358, 10.086], ["Ta", 5.377, -2.154, 10.269], ["Ta", 13.527, -2.146, 10.332], ["Ta", 12.259, 2.208, 10.465], ["Ta", 4.24, 2.089, 10.943], ["Ta", 2.801, 6.779, 11.067], ["Ta", 7.973, -1.497, 11.167], ["Ta", 13.258, -4.881, 11.241], ["Ta", 6.761, 3.0, 11.291], ["Ta", 10.7, -0.811, 11.351], ["Ta", 2.821, -0.588, 11.436], ["Ta", 9.361, 3.832, 11.479], ["Ta", 9.278, -3.532, 12.709], ["Ta", 13.479, -7.334, 12.72], ["Ta", 5.651, 0.087, 12.715], ["Ta", 11.079, -5.641, 12.72], ["Ta", 4.398, -2.611, 12.721], ["Ta", 4.226, 4.647, 12.721], ["Ta", 14.857, -3.005, 12.722], ["Ta", 2.212, 2.497, 12.723], ["Ta", 13.491, -0.291, 12.724], ["Ta", 12.009, -2.824, 12.728], ["Ta", 10.94, 1.692, 12.728], ["Ta", 8.282, 0.968, 12.733], ["Ta", 2.875, -0.555, 14.013], ["Ta", 9.476, 3.867, 14.029], ["Ta", 10.753, -0.794, 14.124], ["Ta", 6.853, 3.047, 14.171], ["Ta", 13.271, -4.879, 14.208], ["Ta", 8.027, -1.47, 14.279], ["Ta", 2.841, 6.785, 14.361], ["Ta", 4.303, 2.117, 14.468], ["Ta", 12.292, 2.214, 14.984], ["Ta", 13.562, -2.141, 15.116], ["Ta", 5.424, -2.126, 15.169], ["Ta", 1.469, 1.406, 15.35], ["Ta", 9.461, 1.372, 15.38], ["Ta", 2.577, 4.214, 15.435], ["Ta", 5.401, 5.087, 15.451], ["Ta", 10.894, -3.25, 15.465], ["Ta", 14.823, 0.755, 15.588], ["Ta", 6.766, 0.638, 15.691], ["Ta", 8.17, -3.771, 16.212], ["Ta", 4.055, -0.105, 16.421], ["Ta", 12.176, -0.162, 16.459], ["Ta", 8.116, 3.522, 16.685], ["Ta", 13.603, -4.573, 16.862], ["Ta", 4.099, 7.197, 16.868], ["Ta", 9.468, -0.976, 16.885], ["Ta", 5.422, 2.743, 17.083], ["Ta", 10.895, -5.39, 17.304], ["Ta", 14.941, -1.689, 17.426], ["Ta", 6.778, -1.682, 17.497], ["Ta", 2.766, 2.031, 17.726], ["Ta", 10.831, 1.953, 17.781], ["Ta", 6.747, 5.638, 18.003], ["Ta", 12.196, -2.457, 18.032], ["Ta", 13.543, -7.008, 18.255], ["Ta", 8.115, 1.171, 18.27], ["Ta", 4.046, 4.856, 18.432], ["Ta", 9.481, -3.273, 18.581], ["Ta", 5.407, 0.426, 18.817], ["Ta", 13.534, 0.397, 18.843], ["Ta", 1.404, 4.104, 19.165], ["Ta", 6.752, -4.067, 19.135], ["Ta", 10.814, -0.378, 19.406], ["Ta", 2.712, -0.385, 19.368], ["Ta", 12.205, -4.839, 19.682], ["Ta", 6.749, 3.303, 19.615], ["Ta", 2.734, 6.989, 19.899], ["Ta", 8.107, -1.157, 19.921], ["Ta", 4.074, 2.541, 20.167], ["Ta", 9.466, -5.632, 20.221], ["Ta", 5.402, -1.932, 20.484], ["Ta", 13.53, -1.924, 20.487], ["Ta", 9.455, 1.74, 20.758], ["Ta", 1.381, 1.736, 20.746], ["Ta", 10.822, -2.713, 21.028], ["Ta", 5.411, 5.423, 20.983], ["Ta", 12.181, -7.191, 21.293], ["Ta", 6.757, 0.97, 21.27], ["Ta", 2.733, 4.65, 21.562], ["Ta", 8.112, -3.499, 21.582], ["Ta", 4.065, 0.185, 21.836], ["Ta", 12.173, 0.18, 21.865], ["Ta", 8.111, 3.865, 22.103], ["Ta", 13.522, -4.284, 22.141], ["Ta", 9.465, -0.6, 22.382], ["Ta", 1.38, -0.603, 22.366], ["Ta", 10.817, -5.065, 22.653], ["Ta", 5.415, 3.09, 22.638], ["Ta", 14.869, -1.381, 22.926], ["Ta", 6.763, -1.379, 22.935], ["Ta", 2.723, 2.299, 23.206], ["Ta", 10.817, 2.299, 23.21], ["Ta", 4.069, -2.171, 23.472], ["Ta", 12.163, -2.166, 23.498], ["Ta", 8.11, 1.52, 23.753], ["Ta", 13.519, -6.642, 23.761], ["Ta", 9.462, -2.947, 24.03], ["Ta", 4.072, 5.204, 24.021], ["Ta", 13.517, 0.739, 24.306], ["Ta", 5.417, 0.742, 24.297], ["Ta", 14.871, -3.726, 24.579], ["Ta", 6.77, -3.73, 24.574], ["Ta", 2.729, -0.047, 24.843], ["Ta", 10.821, -0.044, 24.851], ["Ta", 6.773, 3.641, 25.12], ["Ta", 12.174, -4.512, 25.119]], "upper_crystal": {"fills_the_heights_above_A": 25.259, "vectors_A": [[-8.0951, 0.0, 0.0], [-2.6984, -8.1511, 0.0], [4.0476, 3.6848, 0.2735]], "atoms_A": [["Ta", 6.77, -4.067, 19.105]]}}, "notes_on_the_results": {"doubts": ["Its disturbed atoms lie in separate layers, or spread over more than 9 Å, so it may include a fault beside the named boundary, and its values are those of the whole.", "A lower candidate was set aside, since its grains had distorted to their middles or its relaxation hadn't ended.", "The bicrystal in which it was searched was distorted even in its grains' middles, so thicker grains may have another form."]}, "run_times": ["r²SCAN relaxation between two leads, in our DFT code (284 atoms): 56 s on one H100.", "r²SCAN transmission in our DFT code (400 atoms): 1,119 s on one H100.", "PBEsol transmission in our DFT code (400 atoms): 875 s on one H100.", "LAK transmission in our DFT code (400 atoms): 3,094 s on one H100.", "transmission in our DFT code, with no result as it ran out of memory: 225 s on one H100.", "PBEsol+SOC transmission in our DFT code, in which at least one calculation stopped for want of memory: 8 s on 32 vCPUs (Intel Xeon).", "PBEsol+SOC transmission in our DFT code (400 atoms): 7,176 s on one H100."]}